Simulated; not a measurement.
{"formula": "HfTeSe4", "space_group": "P2/m", "property": "band gap under pressure", "method": {"name": "r²SCAN+rVV10, from cells of slightly less and more volume with the shape and atoms relaxed, at 0 K", "program": "dft", "known_error": "In our tests of r²SCAN on nine mostly stiff crystals without moments, the gap's dE/d ln V was on average 1.0 eV from the measured one and its dE/dP 7 meV per GPa, though a soft crystal's error per GPa can be many times that."}, "notes": ["Its molecules, chains or layers are only weakly bound to one another, so the modulus, and any slope per GPa, is rough.", "The slopes leave out spin–orbit coupling, which can change them.", "The remaining notes are on the crystal's structure and ground state.", "Without spin–orbit coupling, a narrow gap in r²SCAN+rVV10 of a compound of Sb, Te, Hg or Tl can be too wide as well as too narrow.", "With spin–orbit coupling a gap in r²SCAN+rVV10 is usually too narrow, so it needn't be nearer the real one than the gap without."], "structure": {"cell": {"a": 6.168, "b": 3.836, "c": 6.791, "beta": 90.71}, "sites": [["Hf", "1a", 0, 0, 0], ["Te", "1f", 0, 0.5, 0.5], ["Se", "2m", 0.258, 0, 0.32], ["Se", "2n", 0.2507, 0.5, 0.8436]], "relaxed_in": "r²SCAN+rVV10", "starting_structure": "a calculated one from the Materials Project"}, "values": {"gap_slope_with_pressure_meV_per_GPa": -81.8, "gap_slope_with_log_volume_eV": 2.12, "least_direct_gap_slope_with_log_volume_eV": 2.12, "hydrostatic_bulk_modulus_GPa": 25.9}, "ground_state": {"method": "r²SCAN+rVV10", "program": "dft", "energy_above_hull_meV_per_atom": 31, "band_gap_eV": 0.95, "band_gap_with_spin_orbit_eV": 0.83, "magnetic_order": "none"}, "notes_on_the_results": {"notes": ["With 2% less and more volume (steps of 0.02 in ln V), and the shape and atoms relaxed, the pressure changes by +0.58 and −0.46 GPa, which is a bulk modulus of 25.9 GPa. Each 1% of volume changes a by 0.75%, b by 0.13% and c by 0.12%, and the angles too.", "The r²SCAN+rVV10 gap changes by −47 meV when squeezed and by +38 meV when stretched, so dE/d ln V is 2.12 eV and dE/dP is −81.8 meV per GPa.", "The gap stays direct, so the least direct gap has nearly the same slope."]}, "run_times": {"this_property": ["r²SCAN+rVV10 relaxation in a fixed cell, 7 runs (6 atoms, 224 k-points): from 7 s (1 step) to 12 s (4 steps) on 16 vCPUs (AMD EPYC), summing to 71 s.", "r²SCAN+rVV10 single point with band energies, 3 runs (6 atoms, 144 k-points): from 15 s (bands at 76 k-points) to 16 s (bands at 72 k-points) on 4 vCPUs (AMD EPYC), summing to 46 s.", "Together these used 22 vCPU-minutes."]}}